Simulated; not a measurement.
{"formula": "CaLaRu2Sn2", "space_group": "P4mm", "property": "electric field gradients and quadrupole couplings", "method": {"name": "r²SCAN", "program": "dft", "known_error": "In our tests on 74 crystals, 83 quadrupole couplings of various elements lay typically 10% from the measured ones, and within 25% four times in five, though small ones can be far off."}, "notes": ["The gradients are for atoms at rest. Vzz is the tensor's principal value of largest size. A coupling is the size of eQVzz/h, for the isotope's tabulated quadrupole moment Q (Stone, IAEA, INDC(NDS)-0833, 2021). A site's number counts its element's sites in the structure's order.", "Spin–orbit coupling is left out, which can move the gradients at and beside Sn. In our tests it moved some heavy elements' by next to nothing, and Bi's in Bi₂Se₃ by over half."], "caution": "Some of these results are doubtful; see the notes after them.", "structure": {"cell": {"a": 4.591, "c": 6.981}, "sites": [["Ca", "1a", 0, 0, 0], ["La", "1b", 0.5, 0.5, 0.4089], ["Ru", "2c", 0.5, 0, 0.7049], ["Sn", "1a", 0, 0, 0.5063], ["Sn", "1b", 0.5, 0.5, 0.9047]], "relaxed_in": "r²SCAN", "starting_structure": "a calculated one from the Open Quantum Materials Database"}, "values": {"sites": {"Ca": {"Vzz_1e21_V_per_m2": -0.47, "asymmetry": 0.0, "isotope": "43Ca", "quadrupole_coupling_size_MHz": 0.459, "highest_NQR_line_MHz": 0.098}, "La": {"Vzz_1e21_V_per_m2": -2.25, "asymmetry": 0.0, "Vzz_axis": "along c", "isotope": "139La", "quadrupole_coupling_size_MHz": 11.2, "highest_NQR_line_MHz": 2.4}, "Ru": {"Vzz_1e21_V_per_m2": 3.3, "asymmetry": 0.68, "isotope": "101Ru", "quadrupole_coupling_size_MHz": 36.7, "highest_NQR_line_MHz": 10.2}, "Sn1": {"Vzz_1e21_V_per_m2": -0.91, "asymmetry": 0.0}, "Sn2": {"Vzz_1e21_V_per_m2": -0.65, "asymmetry": 0.0}}}, "ground_state": {"method": "r²SCAN", "program": "dft", "energy_above_hull_meV_per_atom": 47, "magnetic_order": "none"}, "notes_on_the_results": {"notes": ["At Ca, Ru, Sn1 and Sn2, a coarser mesh of k-points may change the gradient by up to a quarter, or by 0.04 × 10²¹ V/m² where it is small."]}, "run_times": {"this_property": ["r²SCAN single point with electric field gradients (6 atoms, 2,592 k-points): 16 s on 16 vCPUs (AMD EPYC).", "r²SCAN single point with electric field gradients (6 atoms, 1,200 k-points): 33 s on 4 vCPUs (AMD EPYC).", "Together these used 6.5 vCPU-minutes."]}}